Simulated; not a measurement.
{"formula": "Y4Al2O9", "space_group": "P2_1/c", "property": "point defect", "of": {"defect": "interstitial H"}, "method": {"name": "HSE06 supercell at one k-point, with the atoms held where r²SCAN left them after a search in PBEsol, and corrected for its size", "program": "VASP 6.6.1, with our DFT code for the band gap and the permittivities, and pydefect 0.10.1 for the correction", "known_error": "Hydrogen's levels were 0.09 eV from measured ones on average in eight semiconductors, though in wide gaps it came out deep where a shallow state is also seen."}, "notes": ["Charges from +1 to −1 were calculated, in a supercell of 120 atoms whose images lie 11.2 Å apart. There, at one mean-value k-point, away from Γ, VASP relaxed eleven defect structures with PBEsol, and then, with r²SCAN, the best at each charge that the defect held. A relaxation stops, often at its first step in the second functional, once it is predicted to gain under 4 meV more in the first or 8 meV in the second, and that gain is counted. One that runs out of steps may have up to 50 meV left. The size correction (after Kumagai and Oba) uses a static permittivity of 11.9 to 15.7 by axis.", "Only its likeliest places were calculated, so a lower one may have been missed. Only the nearest neighbours are listed, so longer bonds may be left out.", "The remaining notes are on the crystal's structure and ground state.", "The gap in r²SCAN is typically 20 to 30% too narrow, by our tests."], "caution": "Some of these results are doubtful; see the notes after them.", "structure": {"cell": {"a": 7.373, "b": 10.47, "c": 11.136, "beta": 108.53}, "sites": [["Y", "4e", 0.0232, 0.0956, 0.3064], ["Y", "4e", 0.1624, 0.621, 0.5845], ["Y", "4e", 0.3394, 0.1272, 0.9382], ["Y", "4e", 0.476, 0.6098, 0.2146], ["Al", "4e", 0.217, 0.1798, 0.6277], ["Al", "4e", 0.3459, 0.6777, 0.886], ["O", "4e", 0.0738, 0.2349, 0.4807], ["O", "4e", 0.0777, 0.506, 0.3932], ["O", "4e", 0.2115, 0.0171, 0.653], ["O", "4e", 0.2107, 0.7366, 0.2526], ["O", "4e", 0.2309, 0.2387, 0.2687], ["O", "4e", 0.304, 0.5185, 0.8389], ["O", "4e", 0.3628, 0.731, 0.0378], ["O", "4e", 0.4334, 0.2391, 0.6163], ["O", "4e", 0.436, 0.5074, 0.608]], "relaxed_in": "r²SCAN", "starting_structure": "a measured one from the Crystallography Open Database"}, "values": {"host_band_gap_eV": 6.04, "stable_charges": null, "transition_levels": [{"charges": "+1/-1", "above_valence_band_eV": null, "below_conduction_band_eV": null}]}, "ground_state": {"method": "r²SCAN", "program": "our DFT code", "energy_above_hull_meV_per_atom": 20, "magnetic_order": "none"}, "notes_on_the_results": {"notes": ["VASP then ran HSE06 on two of the defect's structures and on the perfect cell, with the atoms held. Those are the states that were stable in r²SCAN or might become so, and the hybrid hasn't tested any other charge. The valence-band top is the perfect cell's highest level, moved by r²SCAN's step from its k-point to the true top, and the gap of 6.0 eV is HSE06's by our DFT code.", "As the Fermi level rises through the gap, the defect's charge seems to go from +1 to −1. (+1/−1) isn't settled: at a charge of 0, the search for a trapped electron found only one that has at most a quarter of its orbital on any one atom, and whose depth this method can't give. Such a carrier can still be a small polaron that one atom shares with its neighbours. By r²SCAN or r²SCAN+rVV10, with the self-interaction taken out, most that we examined had over two thirds of their orbital on seven atoms. Whatever that state's energy, the charges +1 and −1 cross 3.95 eV above the valence-band top and 2.09 eV below the conduction-band bottom, so the donor level is at least that deep. The charge of −1 may not be stable at all, since the state at a charge of 0 may lie lower.", "Counting from the valence-band top, the study from r²SCAN's energies, in the same gap, has (+1/−1) unsettled at 3.86 eV.", "At a charge of +1, it has 1 O at 1.02 Å. At a charge of −1, it has 2 Al at 1.89 to 1.92 Å and 1 Y at 2.43 Å.", "HSE06 often makes so wide a gap too narrow, by a few tenths of an eV or, in the widest, by over 2 eV, so levels may lie further from one edge or both than is given, and one just inside the true gap may be missed."]}, "run_times": {"this_property": ["Our DFT code, r²SCAN single point (60 atoms, 12 k-points): 19 s on 4 vCPUs (AMD EPYC 9R45).", "Our DFT code, HSE06 single point with band energies (60 atoms, 6 k-points, bands at 1 k-point): 3.1 min on 32 vCPUs (AMD EPYC).", "Our DFT code, r²SCAN single point with band energies (60 atoms, 24 k-points, bands at 4 k-points): 19 s on 16 vCPUs (AMD EPYC).", "Our DFT code, r²SCAN DFPT Γ-point phonons, permittivity and Born charges with their ground state (60 atoms, 12 k-points, further k-points of its own for the field's response): 4.7 min on 16 vCPUs (AMD EPYC).", "pydefect, finite-size charge corrections, 17 runs: 2 to 5 s each on 4 vCPUs, summing to 44 s.", "Its runs, timed or not, include those on the perfect crystal, and the semilocal search for the defect's structures."]}}